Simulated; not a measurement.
{"formula": "Ba3Sc2Cr2As2O5", "space_group": "I4/mmm", "property": "altermagnetism and spin splitting", "method": {"name": "r²SCAN", "program": "dft", "known_error": "Its classing of a given order agreed with a second analysis for all 137 antiferromagnets in our tests, so it is as sure as the calculated order and structure."}, "notes": ["These values belong to the calculated collinear order, which may well not be the real one, and another order would have others.", "In the calculated order, spins are opposed in all of the Cr–Cr pairs at 2.94 Å and in none at 4.16 Å. The real crystal's pattern can be another.", "The remaining notes are on the crystal's structure and ground state.", "Without a U, r²SCAN can turn an insulating oxide or halide with moments into a metal.", "r²SCAN can give a metal moments that are too large, or that the real one lacks, and can choose the wrong order."], "values": {"is_altermagnet": false, "largest_spin_moment_within_a_sphere_μB": 3.19}, "structure": {"cell": {"a": 4.157, "c": 29.083}, "sites": [["Ba", "2a", 0, 0, 0], ["Ba", "4e", 0, 0, 0.1365], ["Sc", "4e", 0, 0, 0.4319], ["Cr", "4d", 0, 0.5, 0.25], ["As", "4e", 0, 0, 0.3014], ["O", "2b", 0, 0, 0.5], ["O", "8g", 0, 0.5, 0.0777]], "relaxed_in": "r²SCAN", "starting_structure": "a calculated one from the Open Quantum Materials Database"}, "ground_state": {"method": "r²SCAN", "program": "dft", "energy_above_hull_meV_per_atom": 0, "magnetic_order": "antiferromagnetic"}, "notes_on_the_results": {"notes": ["It isn't an altermagnet, since an inversion takes one spin's atoms to the other's, which makes the two spins' bands the same at every k-point. None of the orders that were searched is one."]}}